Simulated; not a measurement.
{"formula": "Sc5IrAl4", "space_group": "P4/mmm", "property": "optical response and colour of a metal", "method": {"name": "r²SCAN", "program": "dft", "known_error": "In our tests on 21 metals, its reflectance near 633 nm missed the measured one by 4 percentage points in the median, but by 19 to 28 in copper, TiN and AuAl₂, and in an earlier test by 38 in VN."}, "notes": ["The spectrum is that of independent particles, without local fields or spin–orbit coupling. The free electrons' damping isn't calculated, but taken as 0.1 eV. The transitions between bands are smeared by 0.1 eV, and their lifetimes, which would smooth peaks and dips, are left out.", "A reflectance is a flat surface's at normal incidence, and the colour is that of its mirror reflection in daylight. They and ε are means over polarisations. The film is free-standing and has that mean ε, and the sunlight is AM1.5G. The sphere is far smaller than the wavelength, and a value for a range is a mean over photon energy.", "The lowest plasmon is taken as the first energy at which ε₁ rises through zero with an ε₂ under 2, or under 5 if that zero is sharp. The strongest peak of energy loss can lie far higher. Over 8 eV ε₁ often grazes zero, so the plasmon can be many eV wide, and another zero could have counted. Its energy hasn't been tested against measurement."], "values": {"unscreened_plasma_energy_of_free_electrons_eV": 3.39, "least_unscreened_plasma_energy_over_polarisations_eV": 2.36, "polarisation_of_plasmon_and_onset": "across c", "lowest_plasmon_eV": 14.49, "interband_onset_eV": null, "reflectance_percent": {"450 nm": 53, "550 nm": 58, "633 nm": 60, "650 nm": 60}, "permittivity_at_633_nm": {"ε1": 0.08, "ε2": 31}, "interband_ε2": {"0.5 eV": 21, "0.75 eV": 15, "1 eV": 14, "1.25 eV": 20, "1.5 eV": 28, "2 eV": 29, "3 eV": 14, "5 eV": 7.9}, "colour_CIELAB": {"L*": 81, "a*": -1, "b*": 5, "C*": 5}, "sunlight_absorbed_by_an_opaque_piece_percent": 45, "daylight_through_a_10_nm_film_percent": 18, "width_of_hyperbolic_range_eV": 0.0, "absorption_of_a_small_sphere_in_water_um2_per_um3": {"400 to 700 nm": 14, "700 to 1350 nm": 3.5}, "mean_interband_ε2_from_800_to_2500_nm": 18}, "structure": {"cell": {"a": 3.343, "c": 16.659}, "sites": [["Sc", "1a", 0, 0, 0], ["Sc", "2g", 0, 0, 0.2056], ["Sc", "2g", 0, 0, 0.4097], ["Ir", "1d", 0.5, 0.5, 0.5], ["Al", "2h", 0.5, 0.5, 0.1028], ["Al", "2h", 0.5, 0.5, 0.3078]], "relaxed_in": "r²SCAN", "starting_structure": "a calculated one from the Alexandria database"}, "ground_state": {"method": "r²SCAN", "program": "dft", "energy_above_hull_meV_per_atom": 42, "magnetic_order": "none"}, "notes_on_the_results": {"notes": ["The free electrons' plasma energy is 3.39 eV (3.8 across c and 2.4 along c). The plasmon is given for light polarised across c, where the crystal conducts best. That polarisation's ε₁ first rises through zero at 0.83 eV, but with an ε₂ of 17 that is too damped to count as a plasmon. The lowest zero that is sharp, or has little loss, is the plasmon at 14.49 eV.", "Up to 8 eV, the mean ε₂ of the transitions between bands has local peaks of 35 at 1.8 eV and 9.0 at 6.2 eV. For light polarised across c, the ε₂ of the transitions between bands is already over 1 at 0.3 eV, the lowest energy that is looked at, so no onset is given. A clear window, in which it stays under 1 just above the plasmon, is looked for only where the plasmon lies under 5 eV.", "The absorption of a small sphere of it in water has no strong, clear peak between 0.5 and 5 eV, but rises to 68 μm² per μm³ by 5 eV. The sphere's plasmon needs ε₁ near −3.5 and a small ε₂.", "From 0.63 eV to 0.82 eV, ε₁ is negative for one polarisation and positive for another. But to count as hyperbolic it has to be larger in size than ε₂ in both, and no such range is 0.05 eV wide. Within that stretch it comes nearest at 0.72 eV, where ε is −6.9 + 17i across c and 7.5 + 18i along c."]}, "run_times": {"this_property": ["r²SCAN single point with independent-particle optics (10 atoms, 324 k-points, 162-point k-mesh for the optics, 130 bands, k·p interpolation between the k-points): 67 s on 4 vCPUs (AMD EPYC)."]}}